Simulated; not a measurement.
{"formula": "TaRuPt2", "space_group": "P4/mmm", "property": "Bader charges", "method": {"name": "r²SCAN, with Bader's analysis of the density", "program": "our DFT code", "known_error": "In our tests on over 100 crystals, our DFT code's and VASP's mean charges of an element differed by 0.01 e in the median, and by about 0.3 e at most, in perchlorates, where our DFT code's match a calculation with all the electrons."}, "notes": ["A Bader charge is not an oxidation state: in a salt it's usually smaller, and in an alloy it also counts how the atoms share the space.", "Our own script averages the atoms' charges, and gives any maximum of the density on a bond between two like atoms of a non-metal or metalloid to those atoms.", "Electrons between the atoms, as in an electride, count as an atom's unless the density has a maximum there.", "The values leave out spin–orbit coupling."], "values": {"mean_charges_e": {"Ta": 1.7, "Ru": -0.18, "Pt": -0.76}, "mean_basin_volumes_Å3": {"Ta": 11.9, "Ru": 14.7, "Pt": 16.9}}, "structure": {"cell": {"a": 3.863, "c": 4.049}, "sites": [["Ta", "1a", 0, 0, 0], ["Ru", "1c", 0.5, 0.5, 0], ["Pt", "2e", 0, 0.5, 0.5]], "relaxed_in": "r²SCAN", "starting_structure": "a calculated one from the Alexandria database"}, "ground_state": {"method": "r²SCAN", "program": "our DFT code", "energy_above_hull_meV_per_atom": 14, "magnetic_order": "none"}, "run_times": {"this_property": ["Our DFT code, r²SCAN single point with Bader charges (4 atoms, 3,528 k-points): 20 s on 4 vCPUs (AMD EPYC)."]}}